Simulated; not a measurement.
{"formula": "ZnCO3", "space_group": "Pnma", "property": "band gap", "method": {"name": "HSE06, without phonons or spin–orbit coupling, but for the values that name the coupling", "program": "dft", "known_error": "In our tests on crystals other than halides to which it gave 4 to 6 eV, HSE06 missed 14 measured band gaps by 0.4 eV on average, nearly always too narrow, and 28 edges of absorption by as much, either way."}, "notes": ["HSE06's band edges were sought on its k-mesh, at points where the ground state's bands lie at or near their edges, and where its own levels pointed to a narrower gap. So a place that symmetry doesn't fix is usually taken from those bands, and is only rough.", "Coordinates of k are in the reciprocal axes of the conventional cell."], "structure": {"cell": {"a": 5.877, "b": 7.531, "c": 4.361}, "sites": [["Zn", "4a", 0, 0, 0], ["C", "4c", 0.1334, 0.25, 0.4988], ["O", "4c", 0.0482, 0.25, 0.2294], ["O", "8d", 0.1818, 0.1021, 0.6326]], "relaxed_in": "r²SCAN", "starting_structure": "a calculated one from the Alexandria database"}, "values": {"band_gap_eV": 5.89, "gap_type": "direct", "valence_top_at": "near k = (0, 0, 0.4)", "conduction_bottom_at": "near k = (0, 0, 0.4)", "least_direct_gap_eV": 5.89, "band_gap_with_spin_orbit_eV": 5.89}, "ground_state": {"method": "r²SCAN", "program": "dft", "energy_above_hull_meV_per_atom": 49, "band_gap_eV": 4.5, "magnetic_order": "none"}, "notes_on_the_results": {"notes": ["Spin–orbit coupling doesn't change the gap in r²SCAN on this structure, and so is taken not to change HSE06's.", "The remaining notes are on the crystal's structure and ground state.", "The crystal lies 49 meV per atom above another structure of this formula, a measured one (COD 9000099) in space group R-3c."]}, "run_times": {"this_property": ["HSE06 single point with band energies (20 atoms, 32 k-points, bands at 4 k-points): 13 s on 16 vCPUs (AMD EPYC).", "r²SCAN+SOC single point with band energies (20 atoms, 48 k-points, with a search for the band edges over many further k-points): 7 s on 16 vCPUs (AMD EPYC).", "Together these used 5.3 vCPU-minutes.", "Of these, the runs added for a study of the band edges with spin–orbit coupling (methods run: r²SCAN+SOC) used 1.9 vCPU-minutes.", "A calculation may also rest on runs that weren't added for it."]}}